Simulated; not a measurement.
{"formula": "C13H10BrN3O3", "space_group": "P-1", "property": "orbital make-up of the electronic states", "method": {"name": "r²SCAN+rVV10, with Löwdin's projections of the states", "program": "our DFT code", "known_error": "In our tests on 61 crystals, our DFT code and VASP agreed within 0.05 eV on a centre and 1 point on a share nine times in ten, but another choice of orbitals often changes a share by 10 to 60% of itself, and typically moves a centre by 0.1 eV, or by 0.3 for an early metal's d and 0.7 for a metal's p."}, "notes": ["Our DFT code projects the states on free atoms' orbitals, made orthogonal by Löwdin's method, and our own script averages over energy, so counts and shares are approximate.", "A shell's centre is the mean energy of the middle 80% of its filled states, over all its element's atoms, and its marks are the means around their 10% and 90% points. Its count includes its share of the bonds, so a formally empty shell has one too.", "What a shell has below the lowest energy that is counted, as in the 2s bands of N, O and F, is left out, so its count can be short.", "Energies are from the valence-band top, and states are counted down to −12 eV. A shell may have gaps between its marks, so its centre is a mean and needn't be a level. Weight in a distant band can pull a mark far out, and the centre too.", "The shares of the highest filled and the lowest empty state are means over any states that are degenerate with them. Those within 0.3 eV can differ, since a flatter band nearby can outweigh that state.", "The rest of the states lies in shells that aren't named, such as most elements' outer s, or in no orbital, as between the atoms.", "These states are calculated without spin–orbit coupling, which would split Br 4p.", "The remaining notes are on the crystal's structure and ground state.", "In a crystal of molecules, the gap in r²SCAN+rVV10 was typically 35 to 45% narrower than by G₀W₀ in our tests."], "values": {"filled_shells": {"C 2p": {"electrons_per_atom": 2.6, "centre_eV": -5.09, "lower_mark_eV": -9.5, "upper_mark_eV": -1.2}, "H 1s": {"electrons_per_atom": 0.7, "centre_eV": -5.66, "lower_mark_eV": -9.6, "upper_mark_eV": -2.6}, "O 2p": {"electrons_per_atom": 4.5, "centre_eV": -3.5, "lower_mark_eV": -7.1, "upper_mark_eV": -0.9}, "N 2p": {"electrons_per_atom": 3.5, "centre_eV": -4.43, "lower_mark_eV": -9.8, "upper_mark_eV": -0.6}, "Br 4p": {"electrons_per_atom": 5.0, "centre_eV": -2.47, "lower_mark_eV": -5.8, "upper_mark_eV": -0.7}}, "shares_within_0.3_eV_of_the_valence_band_top_percent": {"N 2p": 34, "C 2p": 33, "Br 4p": 25, "O 2p": 6, "the rest": 2}, "shares_within_0.3_eV_of_the_conduction_band_bottom_percent": {"C 2p": 71, "O 2p": 17, "N 2p": 7, "H 1s": 1, "Br 4p": 1, "the rest": 4}, "shares_of_the_highest_filled_state_percent": {"C 2p": 32, "N 2p": 32, "Br 4p": 28, "O 2p": 6, "the rest": 1}, "shares_of_the_lowest_empty_state_percent": {"C 2p": 71, "O 2p": 19, "N 2p": 4, "H 1s": 1, "Br 4p": 1, "the rest": 4}}, "structure": {"cell": {"a": 5.935, "b": 7.117, "c": 15.697, "alpha": 78.83, "beta": 80.92, "gamma": 65.12}, "sites": [["C", "2i", 0.0089, 0.2796, 0.455], ["C", "2i", 0.0089, 0.2105, 0.8795], ["C", "2i", 0.0444, 0.789, 0.4514], ["C", "2i", 0.0895, 0.0648, 0.6928], ["C", "2i", 0.1197, 0.4739, 0.8106], ["C", "2i", 0.1458, 0.1158, 0.6049], ["C", "2i", 0.1569, 0.8937, 0.2746], ["C", "2i", 0.2204, 0.9543, 0.1808], ["C", "2i", 0.2391, 0.3049, 0.9523], ["C", "2i", 0.2429, 0.4556, 0.8819], ["C", "2i", 0.2897, 0.7541, 0.4195], ["C", "2i", 0.3142, 0.3233, 0.3472], ["C", "2i", 0.3453, 0.8077, 0.3314], ["H", "2i", 0.128, 1.0023, 0.0565], ["H", "2i", 0.1152, 0.5875, 0.7528], ["H", "2i", 0.1815, 0.4797, 0.3248], ["H", "2i", 0.2368, -0.0073, 0.7365], ["H", "2i", 0.3368, 0.0823, 0.5792], ["H", "2i", 0.318, 0.2145, 0.306], ["H", "2i", 0.3315, 0.2797, 1.0105], ["H", "2i", 0.436, 0.6817, 0.4637], ["H", "2i", 0.4985, 0.3207, 0.3473], ["H", "2i", 0.5361, 0.7777, 0.3061], ["O", "2i", 0.1442, 0.649, 0.5986], ["O", "2i", 0.246, 0.2575, 0.4366], ["O", "2i", 0.3587, 0.0475, 0.159], ["N", "2i", 0.0019, 0.3521, 0.8097], ["N", "2i", 0.1156, 0.917, 0.1172], ["N", "2i", 0.122, 0.1818, 0.9513], ["Br", "2i", 0.4087, 0.6314, 0.88]], "relaxed_in": "r²SCAN+rVV10", "starting_structure": "a measured one from the Crystallography Open Database"}, "ground_state": {"method": "r²SCAN+rVV10", "program": "our DFT code", "energy_above_hull_meV_per_atom": 274, "magnetic_order": "none"}, "notes_on_the_results": {"notes": ["The remaining notes are on the crystal's structure and ground state.", "Its volume ends 7% smaller than in the measured structure from which it began. The calculation leaves out thermal and zero-point expansion."]}, "run_times": {"this_property": ["Our DFT code, r²SCAN+rVV10 single point with density of states (60 atoms, 60 k-points, 396-point k-mesh for the density of states): 4.5 min on 16 vCPUs (Intel Xeon)."]}}